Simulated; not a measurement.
{"formula": "MgCuAs", "space_group": "P4/nmm", "property": "point defect", "of": {"defect": "interstitial Cu"}, "method": {"name": "r²SCAN supercell at one k-point, searched from several starting structures in PBEsol, corrected for its size, and set against HSE06's band edges", "program": "VASP 6.6.1, with our DFT code for the band edges and the permittivity, and pydefect 0.10.1 for the correction"}, "notes": ["Charges from +3 to −1 were calculated, in a supercell of 48 atoms whose images lie 10.1 Å apart. There, at one mean-value k-point, away from Γ, VASP relaxed nine defect structures with PBEsol, and then, with r²SCAN, the best at each charge that the defect held. A relaxation stops, often at its first step in the second functional, once it is predicted to gain under 4 meV more in the first or 8 meV in the second, and that gain is counted. One that runs out of steps may have up to 50 meV left. The size correction (after Kumagai and Oba) uses a static permittivity of 22 to 26 by axis, from our DFT code's perturbation theory with r²SCAN. That functional gives this crystal a direct gap of only 0.12 eV, so the permittivity is a rough one, from a coarse k-mesh that avoids the points of high symmetry.", "Aligned by the mean electrostatic potential, HSE06's valence-band top lies 0.32 eV below r²SCAN's, and its conduction-band bottom 0.18 eV below r²SCAN's, whose gap is 0.10 eV with the supercell's settings. Unless it is said below, a deep level stays put while those edges move, so its depth changes by that edge's shift.", "Where Cu has a partly filled d or f shell, its levels are less sure, since r²SCAN misplaces such a shell.", "Only its likeliest places were calculated, so a lower one may have been missed. Only the nearest neighbours are listed, so longer bonds may be left out.", "The remaining notes are on the crystal's structure and ground state.", "A real form can lie above another if it is made at high pressure or temperature. DFT can also misrank two forms, as r²SCAN puts rutile above anatase, and hcp Co above bcc."], "caution": "The crystal's structure or ground state is in some doubt; see the notes after the results.", "values": {"host_band_gap_eV": 0.23, "stable_charges": [1, 0], "transition_levels": [{"charges": "+1/0", "above_valence_band_eV": 0.22, "below_conduction_band_eV": 0.01, "kind": "shallow donor"}], "formation_energy_with_fermi_level_at_valence_band_top_eV": {"+1": 1.46, "0": 1.68}, "formation_energy_with_fermi_level_in_mid_gap_eV": 1.58, "growth_for_these_energies": {"favours_the_defect": "most", "chemical_potentials_from_elements_at_0_K_eV": {"Cu": 0.0}, "in_equilibrium_with": ["the phases into which the crystal would decompose, in its place", "elemental Cu"]}}, "structure": {"origin_choice": 2, "cell": {"a": 3.961, "c": 6.266}, "sites": [["Mg", "2c", 0.25, 0.25, 0.3209], ["Cu", "2a", 0.75, 0.25, 0], ["As", "2c", 0.25, 0.25, 0.7466]], "relaxed_in": "r²SCAN", "starting_structure": "a calculated one from the Materials Project"}, "ground_state": {"method": "r²SCAN", "program": "our DFT code", "energy_above_hull_meV_per_atom": 22, "magnetic_order": "none"}, "notes_on_the_results": {"notes": ["The level (+1/0) is shallow: no deeper state of its electron was found by a search that began in PBEsol, and a hydrogen-like model with a calculated band mass of 0.5 free-electron masses binds it by roughly 0.011 eV.", "At a charge of +1, it has 4 As at 2.49 Å and 4 Mg at 2.53 Å.", "These energies put the crystal 22 meV per atom above its competing phases of other formulas, which is within the functional's error, so it is taken as level with them, which narrows the chemical potentials' range or fixes them.", "The remaining notes are on the crystal's structure and ground state.", "Another structure of this formula, in space group Pnma, lies 7 meV per atom below the crystal.", "In r²SCAN, a gap as narrow as this crystal's is often half the real one, or less."], "on_the_method": {"known_error": "This sort of defect wasn't checked systematically, but donors' levels deeper than 0.1 eV were 0.4 eV from measured ones on average, and anion vacancies' 0.6 eV; formation energies were 0.5 eV off for Schottky and Frenkel pairs, nearly all in halides, and a like calculation of neutral oxygen vacancies was 0.8 eV off."}}, "run_times": {"this_property": ["Our DFT code, r²SCAN single point (6 atoms, 96 k-points): 6 s on 4 vCPUs (AMD EPYC).", "Our DFT code, HSE06 single point with band energies, 2 runs (6 atoms, 245 k-points, bands at 5 k-points): 74 s to 1.7 min each on 16 vCPUs (AMD EPYC).", "Our DFT code, r²SCAN single point with band energies (6 atoms, 216 k-points, bands at 4 k-points): 7 s on 4 vCPUs (AMD EPYC).", "Our DFT code, r²SCAN DFPT permittivity and Born charges with their ground state (6 atoms, 108 k-points): 3.4 min on 4 vCPUs (AMD EPYC).", "Our DFT code, r²SCAN DFPT Γ-point phonons with their ground state (6 atoms, 108 k-points): 4.2 min on 4 vCPUs (AMD EPYC).", "pydefect, finite-size charge corrections, 9 runs: 2 to 3 s each on 4 vCPUs (AMD EPYC), summing to 19 s.", "Its runs, timed or not, include those on the perfect crystal, and any on an element, but not those behind its hull of competing phases."]}}